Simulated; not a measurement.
{"formula": "ZrTi3In3", "space_group": "P6_3/m", "property": "Bader charges", "method": {"name": "r²SCAN, with Bader's analysis of the density", "program": "our DFT code", "known_error": "In our tests on over 100 crystals, our DFT code's and VASP's mean charges of an element differed by 0.01 e in the median, and by about 0.3 e at most, in perchlorates, where our DFT code's match a calculation with all the electrons."}, "notes": ["A Bader charge is not an oxidation state: in a salt it's usually smaller, and in an alloy it also counts how the atoms share the space.", "Our own script averages the atoms' charges, and gives any maximum of the density on a bond between two like atoms of a non-metal or metalloid to those atoms.", "Electrons between the atoms, as in an electride, count as an atom's unless the density has a maximum there.", "The remaining notes are on the crystal's structure and ground state.", "r²SCAN can give a metal moments that are too large, or that the real one lacks, and can choose the wrong order."], "caution": "The crystal's structure or ground state is in some doubt; see the notes after the results.", "structure": {"cell": {"a": 8.205, "c": 4.801}, "sites": [["Zr", "2c", "1/3", "2/3", 0.25], ["Ti", "6h", 0.0197, 0.2183, 0.25], ["In", "6h", 0.4497, 0.3707, 0.25]], "relaxed_in": "r²SCAN", "starting_structure": "a calculated one from the Alexandria database"}, "values": {"mean_charges_e": {"Zr": 0.97, "Ti": 0.58, "In": -0.91}, "mean_basin_volumes_Å3": {"Zr": 18.2, "Ti": 15.3, "In": 25.2}}, "ground_state": {"method": "r²SCAN", "program": "our DFT code", "energy_above_hull_meV_per_atom": 93, "magnetic_order": "ferrimagnetic", "kind_of_order_is_decided_in_this_method": false}, "notes_on_the_results": {"notes": ["The remaining notes are on the crystal's structure and ground state.", "The magnetic order is undecided, since the lowest states are too close to rank with confidence.", "In its magnetic order, a distortion shifts atoms by up to 0.02 Å, which is averaged out in the structure that is given."]}, "run_times": {"this_property": ["Our DFT code, r²SCAN single point with Bader charges (14 atoms, 360 k-points, spin-polarised): 3.2 min on 16 vCPUs (Intel Xeon)."]}}